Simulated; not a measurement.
{"formula": "TiB2", "space_group": "P6/mmm", "property": "relaxed structure and ground state", "method": {"name": "PBE", "program": "dft", "in_general": "The crystal is relaxed with density functional theory in a plane-wave PAW code, using PBE, a GGA functional, with spin. DFT starts from a learned potential's guess (PET-MAD or PET-OMat) where that lies near the starting structure, and from the starting structure too where the guess goes far. A few collinear magnetic orders are tried wherever a moment survives, and the relaxation keeps the starting symmetry unless such an order lowers it. All this is at 0 K, for perfectly ordered crystals, without zero-point energy, spin–orbit coupling, a Hubbard U or long-range dispersion forces."}, "values": {"volume_Å3_per_atom": 8.56, "density_g_per_cm3": 4.5, "formation_energy_eV_per_atom": -1.066, "band_gap_eV": 0.0, "magnetic_order": "none"}, "structure": {"cell": {"a": 3.032, "c": 3.224}, "sites": [["Ti", "1a", 0, 0, 0], ["B", "2d", "1/3", "2/3", 0.5]], "relaxed_in": "PBE", "starting_structure": "a measured one from the Crystallography Open Database", "before_relaxation": {"space_group": "P6/mmm", "cell": {"a": 3.029, "c": 3.228}, "sites": [["Ti", "1a", 0, 0, 0], ["B", "2d", "1/3", "2/3", 0.5]]}}, "measured": ["Measured at an unlisted temperature: a = 3.029 Å and c = 3.228 Å (Möhr et al., Zeitschrift für anorganische und allgemeine Chemie, 1996; COD 2002799). The relaxed volume is 0.1% larger."], "notes_on_the_results": {"notes": ["Relaxed TiB₂: space group P6/mmm, 3 atoms in the primitive cell, 8.56 Å³ per atom, 4.50 g/cm³", "Neighbours: Ti has 12 B at 2.38 Å and 8 Ti (6 at 3.03 and 2 at 3.22 Å). B has 3 B at 1.75 Å and 6 Ti at 2.38 Å.", "Formation energy: −1.066 eV per atom, from hcp Ti (space group P6_3/mmc) and α-rhombohedral B (space group R-3m).", "Magnetism: no moments. No lower state came from starting with parallel spins.", "Band gap (PBE): none, so it is a metal. Its electrons could fill whole bands, but these overlap the next by at least 0.84 eV. The density of states at the Fermi level, averaged over about 0.1 eV, is 0.13 per eV per atom."]}, "run_times": {"this_calculation": ["PBE single point, 4 runs (3 atoms): from 1 s (448 k-points, spin-polarised) to 2 s (1,584 k-points, spin-polarised, light settings) on 4 vCPUs (AMD EPYC), summing to 6 s.", "PBE relaxation, 2 runs (3 atoms, 5 steps): 5 s (12×12×12 k-mesh) and 10 s (10,164 k-points) on 4 vCPUs.", "PBE single point with band energies, 4 runs (3 atoms, 2,028 k-points): from 1 s (bands at 36 k-points) to 7 s (bands at 1,849 k-points) on 4 vCPUs, summing to 12 s.", "Together these used 2.2 vCPU-minutes."]}}